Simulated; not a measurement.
{"formula": "LaHfSbO6", "space_group": "P312", "property": "large polarons", "method": {"name": "r²SCAN, by Fröhlich's model and Feynman's solution of it, from the band masses, the Born charges and the vibrations at Γ", "program": "dft", "known_error": "In our tests on six simple semiconductors and halides, the electrons' coupling lay within 20% of the value that follows from measurements in five (listed by Devreese, arXiv:cond-mat/0004497) and was half of it in CuCl (whose measured phonon we took from memory), and holes, edges of d or f bands and compounds of Pb, Bi or Po weren't tested."}, "notes": ["Spin–orbit coupling is left out. Where an edge is made of the levels of Hf or Sb, other than s levels, it can change that carrier's mass severalfold, and the other values change with the mass.", "Masses are in electron masses, at the polar phonons' energy from each band edge, and α is the Fröhlich coupling. The model leaves out short-range forces, which can trap a carrier whatever its α.", "Here k is in the reciprocal vectors of the cell that is given.", "The remaining notes are on the crystal's structure and ground state.", "The gap in r²SCAN is typically 20 to 30% too narrow, by our tests."], "values": {"electron_frohlich_coupling": 2.37, "electron_polaron_binding_meV": 149, "electron_polaron_mass_m_e": 0.9, "hole_frohlich_coupling": null, "hole_polaron_binding_meV": null, "hole_polaron_mass_m_e": null, "mean_longitudinal_polar_phonon_meV": 61}, "structure": {"cell": {"a": 5.394, "c": 5.153}, "sites": [["La", "1a", 0, 0, 0], ["Hf", "1d", "1/3", "2/3", 0.5], ["Sb", "1f", "2/3", "1/3", 0.5], ["O", "6l", 0.3747, 0.0131, 0.285]], "relaxed_in": "r²SCAN", "starting_structure": "a calculated one, made by putting other elements into a structure from the Materials Project or the Crystallography Open Database and relaxing it with the learned potential PET-OMat"}, "ground_state": {"method": "r²SCAN", "program": "dft", "energy_above_hull_meV_per_atom": 37, "magnetic_order": "none"}, "notes_on_the_results": {"notes": ["ε∞ is 3.81 and ε₀ is 16.7, and 1/ε∞ − 1/ε₀, as a mean over directions, is 0.203. The longitudinal polar modes that screen most lie between 19 and 85 meV. One mean stands for them only roughly.", "Electrons, at Γ: the conductivity mass is 0.56, and α uses ⟨√m⟩² = 0.56. Summed over the polar modes, α is 2.37, and with a mean phonon of 61 meV the length √(ħ/2mω) is 10.5 Å. The polaron is bound by 149 meV, and its mass is 0.90.", "Holes, at M: the conductivity mass is 7.1, and α uses ⟨√m⟩² = 12. Summed over the polar modes, α is 10.66, and with a mean phonon of 61 meV the length √(ħ/2mω) is 2.3 Å. The polaron is bound by 917 meV, and its mass is 2800. With the band's anisotropy, the coupling is taken to add to the polaron's mass as α = 12.85 would in a round band. By direction and band, the masses run from about 5.2 to 53 or more, so one mass stands for them only roughly. The polaron's binding and mass are unsure, since so strongly coupled a carrier may well trap itself and hop, which a large polaron's model doesn't describe. None of these numbers for the holes counts as a value, since in r²SCAN another valley at a point near k = (0.24, 0.24, 0.14), or a flat stretch of the band, lies within 0.05 eV of their edge, and the model leaves that out."]}, "run_times": {"this_property": ["r²SCAN DFPT Γ-point phonons, permittivity and Born charges with their ground state (9 atoms, 81 k-points, further k-points of its own for the field's response): 18 s on 16 vCPUs (AMD EPYC).", "r²SCAN single point with band energies, 5 runs (9 atoms, 81 k-points): from 7 s (bands at 4 k-points) to 18 s (bands at 98 k-points) on 4 vCPUs (AMD EPYC), summing to 57 s.", "Together these used 8.6 vCPU-minutes."]}}